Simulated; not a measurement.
{"property": "migration barrier, by several methods", "host": "Al2O3", "host_structure": "corundum", "defect": "interstitial N", "charge": -3, "unpaired_electrons": 0, "definition": "The highest point of the lowest path that was found on which the guest can travel without end in at least one direction, counted from the defect's lowest form (a form is a relaxed local minimum), at a fixed charge and spin. As for diffusion in equilibrium, the path needn't pass through that form, though a guest that starts there has to get out of it first. The guest may take a host atom's site while that atom stays beside it (within 3.3 Å for the lowest form, unless the path has a lower one, and about 4.7 Å on the way, or 0.3 Å more in the larger cell). It leaves out the energy to form the defect, and any trapping at others. That path is r²SCAN's, for travel in all three dimensions. A rough first look in r²SCAN tried the charges +3, +1, −1 and −3. This one was taken as the lowest of those over part of the gap. It needn't be the stable one at a given Fermi level.", "in_every_method": "The structures are r²SCAN's, in fixed supercells on the host's r²SCAN lattice, and the other methods' values are at those. A method shares the doubts of those that it builds on. There is no zero-point, thermal or spin–orbit term, and the two functionals have no added dispersion term. The values are for supercells with no spin polarisation, and a state with opposite moments on two parts of the defect can be lower. A charged cell has a uniform background, and no correction, which would nearly cancel in a barrier.", "check_against_measurements": "The only measured barriers of interstitials in oxides were of H, Li and He in TiO₂, SnO₂ and In₂O₃. The methods agreed far better with each other than with those. The search can miss a lower form or path, which no later method would mend, and a measured barrier can include trapping or be along a harder direction.", "methods": [{"method": "r²SCAN", "program": "dft", "how": "Plane-wave PAW DFT, on the host's r²SCAN lattice, with the supercell fixed and all atoms free. Forms were relaxed from many starts and joined by climbing-image elastic bands, in r²SCAN at 420 eV, in 80 sites with one mean-value k-point. The search then went on from its low forms and hops in 270 sites with the Γ point. In all it took 129 relaxations and 93 bands in r²SCAN. r²SCAN's barrier is from single points on the deciding structures, at 520 eV with one mean-value k-point. Those runs were made earlier, and aren't among the times below.", "known_error": "It missed 5 measured barriers in oxides by 0.42 eV on average (at worst 1.16 too low).", "barrier_eV": 2.48}, {"method": "HSE06", "program": "dft", "how": "r²SCAN's value, plus the change from r²SCAN to HSE06 in self-consistent single points, in 80 sites at 520 eV with one mean-value k-point.", "known_error": "It missed 5 measured barriers in oxides by 0.44 eV on average (at worst 1.17 too low).", "barrier_eV": 2.43}, {"method": "RPA+ on r²SCAN's orbitals", "program": "dft", "how": "r²SCAN's value, plus the change from r²SCAN to exact exchange with random-phase correlation and a local short-range correction, evaluated once on r²SCAN's orbitals. That is for the whole cell of 80 sites at 500 eV, without the cores' correlation, at the one k-point (½, ½, 0).", "known_error": "It missed 5 measured barriers in oxides by 0.47 eV on average (at worst 1.16 too low). Another k-point moved its change by up to 0.24 eV in a test with a small gap, and by 0.03 or less in four others.", "barrier_eV": 2.5, "each_run_with_its_scf": ["5.2 minutes on 32 vCPUs, with 14 GiB", "4.8 minutes on 32 vCPUs, with 14 GiB"]}, {"method": "RPA+ on HSE06's orbitals", "program": "dft", "how": "HSE06's value, plus the change from HSE06 to exact exchange with random-phase correlation and a local short-range correction, evaluated once on HSE06's orbitals. That is for the whole cell of 80 sites at 500 eV, without the cores' correlation, at the one k-point (½, ½, 0).", "known_error": "It missed 5 measured barriers in oxides by 0.47 eV on average (at worst 1.16 too low). Other k-points moved its change by up to 0.05 eV in five hops in Si and Ge.", "barrier_eV": 2.51, "each_run_with_its_scf": ["6.5 minutes on 32 vCPUs, with 19 GiB", "6.7 minutes on 32 vCPUs, with 20 GiB"]}, {"method": "CCSD(T) embedded in RPA+", "program": "dft", "how": "The value in RPA+ on HSE06's orbitals, plus the change when coupled cluster with singles, doubles and perturbative triples replaces it for 56 electrons on and around 1 N, 6 O and 7 Al, in the same cell and at the same k-point. It keeps about 8 to 11 virtual natural orbitals for each occupied one, with an MP2 correction for more. The rest of the crystal stays in RPA+.", "known_error": "It missed 5 measured barriers in oxides by 0.46 eV on average (at worst 1.13 too low). A larger region or more virtual orbitals moved it by up to 0.03 eV in five simple closed-shell hops.", "barrier_eV": 2.53, "each_run_with_its_scf_and_rpa": ["22.2 minutes on 32 vCPUs, with 34 GiB", "23.3 minutes on 32 vCPUs, with 35 GiB"]}], "warnings_in_those_runs": {"correlation_precision": "With these settings, the correlated method runs partly below double precision."}, "structures": {"about": "r²SCAN's places in the smaller cell, in Å, of the atoms near the change, at the minimum and then at the saddle, where like atoms are paired by nearness. The saddle needn't lie beside the minimum, so the arrows needn't show a single hop, and an atom's periodic image may be nearer to the guest than the place that is shown. A star marks CCSD(T)'s region.", "unit_cell_ang": [[4.759, 0.0, 0.0], [-2.379, 4.121, 0.0], [0.0, 0.0, 12.995]], "supercell_ang": [[4.759, 8.242, 0.0], [-4.759, 8.242, 0.0], [0.0, -5.495, 8.663]], "atoms": ["N* 0.00 0.00 0.00 → -2.11 -0.27 0.86", "O* -2.45 -0.68 0.98 → 0.19 0.05 -0.01", "Al* 1.66 0.15 -0.79 → 1.76 0.17 -0.85", "Al* -2.91 0.05 -0.65 → -2.95 0.11 -0.71", "Al* -0.58 1.53 0.87 → -0.76 1.41 0.80", "Al* -0.63 -1.07 1.40 → -0.60 -1.12 1.49", "Al* -2.94 0.03 2.71 → -2.83 0.09 2.54", "Al* -2.92 -2.48 0.68 → -2.92 -2.45 0.73", "Al* -0.59 -1.25 -1.35 → -0.63 -1.26 -1.34", "O* -2.36 -1.73 -0.91 → -2.40 -1.77 -0.86", "O* -1.17 0.41 2.38 → -1.02 0.12 2.76", "O* -4.01 -1.43 2.41 → -3.84 -1.43 2.23", "O* -2.26 1.70 0.00 → -2.30 1.87 -0.14", "O* -1.53 -2.59 2.15 → -1.54 -2.61 2.16", "O 0.08 -2.55 -0.03 → 0.05 -2.46 0.00", "O -4.70 0.04 -0.01 → -4.71 0.06 -0.01", "O 1.05 -1.12 -2.20 → 1.03 -1.10 -2.18", "O 1.02 1.44 -2.18 → 1.03 1.45 -2.17", "O -1.56 0.18 -2.21 → -1.52 0.20 -2.14", "O 1.03 -1.34 2.20 → 1.09 -1.33 2.18", "O 2.65 -1.23 0.00 → 2.66 -1.20 0.00", "O 2.48 1.64 0.01 → 2.48 1.63 0.02", "O 0.92 1.59 2.22 → 0.90 1.53 2.25", "O 0.31 2.94 0.01 → 0.28 2.87 0.03", "O -3.89 1.52 2.13 → -3.90 1.56 2.13", "O -4.68 -2.46 0.01 → -4.69 -2.46 0.01", "Al -5.43 -1.24 1.34 → -5.41 -1.24 1.33", "Al 1.69 -2.59 0.83 → 1.72 -2.55 0.83", "Al -3.02 -2.61 3.45 → -3.01 -2.60 3.48"]}, "run_times": ["r²SCAN single point, in the DFT code, 2 runs (81 atoms): 8 s each on 16 vCPUs (AMD EPYC).", "HSE06 single point, in the DFT code, 2 runs (81 atoms): 20 to 22 s each on 16 vCPUs (AMD EPYC).", "RPA+ single point on r²SCAN's orbitals, in the DFT code, 2 runs (81 atoms): 287 to 315 s each on 32 vCPUs (AMD EPYC).", "RPA+ single point on HSE06's orbitals, in the DFT code, 2 runs (81 atoms): 391 to 403 s each on 32 vCPUs (AMD EPYC).", "CCSD(T) within RPA+ single point on HSE06's orbitals, in the DFT code, 2 runs (81 atoms): 1,332 to 1,400 s each on 32 vCPUs (AMD EPYC)."]}